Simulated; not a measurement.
{"film": "amorphous InGaZnO₄ (cooled at 270 K/ps)", "defect": "an oxygen vacancy", "method": "Plane-wave PAW DFT in VASP 6.6.1, with the potentials In_d, Ga_d_GW, Zn, O and H, at 450 eV, in a periodic amorphous cell of about 72 metal atoms, made self-consistent at the one k-point (¼, ¼, ¼). Each run begins with a rough one in PBEsol, which in a charged cell gives a BRMIX warning, as it starts from neutral atoms. Every run is a single point at a structure that r²SCAN relaxed in our DFT code, in a cell that a learned potential had quenched. A defect's structure is a minimum from a search about one site. It needn't be the lowest there, nor its charge the stable one. The cell has one defect for about 100 O, and a uniform background cancels any charge. Its O are matched to the perfect film's by the least movement, which also names any vacant site, and a distance from the defect is from the nearest of that site and its H. r²SCAN and LAK are meta-GGAs, and HSE06 is a screened hybrid. A hyperfine coupling, as ESR or ENDOR sees it, is between the cell's one unpaired electron and a nucleus, with the atoms at rest, scalar relativity and no spin–orbit coupling. It has an isotropic (Fermi contact) part and a dipolar one, and its principal values include both. The core's polarisation is included for O, and left out for the metals. The nuclear g-factors are 5.586 for ¹H, −0.758 for ¹⁷O, 1.231 for ¹¹⁵In, 1.344 for ⁶⁹Ga and 0.350 for ⁶⁷Zn, from PySCF's table. An atom's spin is that within its own sphere, so the atoms' spins add up to less than one, and H's small sphere holds only about 37% of a neutral H atom's. The spread is the share of the atoms over which the spin lies, by the participation ratio of their spins' sizes. The pattern's standard deviation is that in field of all the ESR lines together, resolved splittings included, from the couplings of all the cell's In, Ga and H, taken as those isotopes, over all directions, at a g of 2 and in a much greater field. It isn't one line's width, and where one nucleus gives most of it, ESR may see separate lines. In, Ga and Zn count as bonded to O within 2.65, 2.35 and 2.5 Å, and to H within 2.45, 2.2 and 2.25, and H to O within 1.3.", "film's_making": "The film is modelled by 8 cubic, periodic and stoichiometric cells of 168 atoms, with no surface and no hydrogen of their own. A learned potential cooled each from a melt, at 270 K/ps from 1,900 to 700 K, at no pressure. r²SCAN relaxed the cells to zero pressure, though a cube keeps a shear stress of about 1 GPa, and aged them: it put a vacancy (neutral, and +2) or a proton at each O, or a hydride beside each metal atom, relaxed, undid that and relaxed again, and kept any form that was over 0.04 eV lower with no O–O or metal–metal bond. A wider search can still find lower ones. A sputtered or ALD film isn't made so, and its structure may differ.", "known_errors": "Such a form is almost never the stable one, and many sites have none. Of about 2,100, 99% lay over the mean of the two neighbouring charges in HSE06, and a neutral H atom by 1.7 to 3.2 eV. In eight small radicals in r²SCAN, each element's largest principal values were on average within 3% of those of PySCF with all electrons. In another, whose spin lies in a p orbital of O, r²SCAN's isotropic part there was 50% too large, and HSE06's 4%. At a Zn with spin in its d shell, the core's term that is left out can exceed the isotropic coupling. In six defects' cells in r²SCAN, four k-points moved the largest isotropic coupling by at most 3%, though in three the gap closed, so a larger cell, which wasn't tried, might not hold the electron so. LAK's and HSE06's values are at r²SCAN's structure, and would differ at their own. No second code has repeated a film.", "lab_check": "Against the largest principal values at ten nuclei, of interstitial Zn in ZnSe, H in CaF₂, muonium in MgO and the radicals ZnH, GaO and InO, HSE06's median miss was 5%, with eight within 30%, which passes our bars of 15% and three quarters. r²SCAN's was 5%, and LAK's 6%. But the only Ga and In among them, in GaO and InO, were 46 and 68% too small in HSE06, 30 and 44% in r²SCAN, and 10 and 12% in LAK. We found no measured coupling of a vacancy, or in a film.", "series": "Hyperfine couplings: oxygen vacancies in amorphous InGaZnO₄ (cooled at 270 K/ps)", "cell": {"name": "cell 4, site 136", "atoms_with_no_defect": "In24 Ga24 Zn24 O96", "side_Å": 12.87, "film's_density_g/cm³": 5.75}, "charge": "+1", "metals_about_the_vacant_site_in_the_perfect_film": "InZn2", "atoms_within_4_Å_of_the_defect_or_described_below,_by_their_numbers_in_this_cell,_xyz_in_Å": "the vacant site: 0.00 0.00 0.00; Zn 63: -0.96 -1.44 -0.05; In 18: -0.23 1.13 -1.54; O 151: -0.71 -0.83 1.83; Zn 55: 0.69 0.33 2.13; O 166: 0.21 -2.26 -1.40; O 147: 1.95 1.34 -1.59; O 146: 1.96 1.63 1.71; O 127: 2.84 -1.33 -0.26; O 95: -2.38 0.78 -1.91; O 77: -2.88 -1.48 -0.10; In 19: 3.22 0.79 0.07; Zn 53: 0.97 -1.25 -2.92; O 126: -0.15 0.23 -3.50; O 159: 0.19 3.22 -1.39; O 130: -2.08 2.95 0.42; O 145: -0.42 1.98 3.07; Ga 41: 1.40 -3.40 -0.51; O 91: 1.67 -3.12 1.26; Zn 66: -0.69 -2.62 2.62; O 96: -1.15 -3.53 0.97; Ga 28: -2.03 2.47 2.21; O 141: -3.17 1.05 2.19; In 6: 3.44 1.04 -3.13; In 3: -4.35 -0.55 -1.15", "about_this_form": ["In r²SCAN this form's highest filled level lies over the conduction edge or within 0.6 eV of it, so in a larger cell the band may take its electrons.", "The perfect film here is a lower form of the cell, to which the search for this defect led."], "electrons": "one more than O²⁻, OH⁻, H⁻ and H₂ need", "spin's_spread": {"r²SCAN": 0.046, "LAK": 0.041, "HSE06": 0.034}, "atom_with_the_most_spin_in_its_sphere": {"r²SCAN": "In 18", "LAK": "In 18", "HSE06": "In 18"}, "nuclei,_which_are_any_H_and_the_atoms_with_the_most_spin_or_contact_density": [{"nucleus": "¹¹⁵In of atom 18", "neighbours": "O at 2.13, 2.15, 2.19 and 2.21 Å; nearest metal Zn at 3.01 Å", "from_the_defect_Å": 1.92, "in_the_perfect_film": "O at 2.05, 2.11, 2.14, 2.16 and 2.18 Å; nearest metal Zn at 3.07 Å", "moved_from_there_Å": 0.12, "spin_in_s,_p_and_d": {"r²SCAN": "0.122 0.070 0.007", "LAK": "0.134 0.079 0.004", "HSE06": "0.149 0.073 0.009"}, "isotropic_coupling_MHz": {"r²SCAN": 3836, "LAK": 3996, "HSE06": 4252}, "principal_values_MHz": {"r²SCAN": [3760, 3765, 3984], "LAK": [3909, 3918, 4163], "HSE06": [4166, 4173, 4417]}}, {"nucleus": "¹⁷O of atom 95", "neighbours_(and_how_many_O_each_metal_has)": "Zn at 1.95 Å (4 O), Zn at 1.97 Å (4 O), In at 2.21 Å (4 O), In at 2.49 Å (5 O)", "from_the_defect_Å": 3.15, "in_the_perfect_film": "Zn at 1.92 Å (4 O), Zn at 1.95 Å (4 O), In at 2.16 Å (5 O), In at 2.60 Å (5 O)", "moved_from_there_Å": 0.08, "spin_in_s,_p_and_d": {"r²SCAN": "0.009 0.079 0.000", "LAK": "0.009 0.083 0.000", "HSE06": "0.010 0.082 0.000"}, "isotropic_coupling_MHz": {"r²SCAN": -79, "LAK": -82, "HSE06": -83}, "principal_values_MHz": {"r²SCAN": [-64, -64, -110], "LAK": [-67, -68, -112], "HSE06": [-67, -67, -116]}}, {"nucleus": "¹⁷O of atom 147", "neighbours_(and_how_many_O_each_metal_has)": "Ga at 2.07 Å (5 O), In at 2.16 Å (6 O), In at 2.16 Å (6 O), In at 2.19 Å (4 O)", "from_the_defect_Å": 2.85, "in_the_perfect_film": "Ga at 2.06 Å (5 O), In at 2.14 Å (6 O), In at 2.14 Å (6 O), In at 2.18 Å (5 O)", "moved_from_there_Å": 0.1, "spin_in_s,_p_and_d": {"r²SCAN": "0.007 0.043 0.000", "LAK": "0.007 0.047 0.000", "HSE06": "0.007 0.044 0.000"}, "isotropic_coupling_MHz": {"r²SCAN": -58.9, "LAK": -60.8, "HSE06": -63.6}, "principal_values_MHz": {"r²SCAN": [-50.5, -50.7, -75.6], "LAK": [-52.2, -52.6, -77.7], "HSE06": [-54.6, -54.8, -81.3]}}, {"nucleus": "⁶⁷Zn of atom 63", "neighbours": "O at 1.92, 1.96, 2.00 and 2.33 Å; nearest metal Zn at 2.93 Å", "from_the_defect_Å": 1.73, "in_the_perfect_film": "O at 1.91, 1.91, 1.96 and 2.18 Å; nearest metal In at 3.01 Å", "moved_from_there_Å": 0.29, "spin_in_s,_p_and_d": {"r²SCAN": "0.012 0.014 0.012", "LAK": "0.010 0.014 0.014", "HSE06": "0.013 0.015 0.011"}, "isotropic_coupling_MHz": {"r²SCAN": 53.9, "LAK": 44.8, "HSE06": 56.7}, "principal_values_MHz": {"r²SCAN": [48.7, 51.1, 61.8], "LAK": [39.0, 41.6, 53.9], "HSE06": [51.5, 53.7, 64.9]}}, {"nucleus": "¹¹⁵In of atom 6", "neighbours": "O at 2.13, 2.15, 2.16, 2.18, 2.19 and 2.50 Å; nearest metal Zn at 2.98 Å", "from_the_defect_Å": 4.76, "in_the_perfect_film": "O at 2.14, 2.14, 2.16, 2.17, 2.18 and 2.53 Å; nearest metal Zn at 2.97 Å", "moved_from_there_Å": 0.09, "spin_in_s,_p_and_d": {"r²SCAN": "0.005 0.001 0.001", "LAK": "0.004 0.002 0.001", "HSE06": "0.004 0.002 0.001"}, "isotropic_coupling_MHz": {"r²SCAN": 139, "LAK": 116, "HSE06": 119}, "principal_values_MHz": {"r²SCAN": [137, 137, 144], "LAK": [114, 114, 121], "HSE06": [116, 116, 124]}}, {"nucleus": "¹¹⁵In of atom 3", "neighbours": "O at 2.03, 2.07, 2.11, 2.32 and 2.49 Å; nearest metal Zn at 3.14 Å", "from_the_defect_Å": 4.53, "in_the_perfect_film": "O at 2.04, 2.05, 2.11, 2.28 and 2.60 Å; nearest metal Zn at 3.16 Å", "moved_from_there_Å": 0.08, "spin_in_s,_p_and_d": {"r²SCAN": "0.002 0.000 0.000", "LAK": "0.002 0.000 0.000", "HSE06": "0.002 0.000 0.000"}, "isotropic_coupling_MHz": {"r²SCAN": 68.3, "LAK": 47.6, "HSE06": 52.7}, "principal_values_MHz": {"r²SCAN": [67.4, 67.9, 69.5], "LAK": [46.8, 47.2, 48.8], "HSE06": [51.7, 52.1, 54.2]}}], "ESR_pattern's_standard_deviation_mT": {"whole": {"r²SCAN": 394.3, "LAK": 410.5, "HSE06": 436.7}, "without_the_nucleus_that_adds_most": {"r²SCAN": 20.4, "LAK": 15.8, "HSE06": 15.7}}, "run_times": ["r²SCAN single point with spin, and hyperfine couplings, in VASP (167 atoms): 4,333 s on 16 vCPUs (AMD EPYC).", "LAK single point with spin, and hyperfine couplings, in VASP (167 atoms): 2,144 s on 16 vCPUs (AMD EPYC).", "HSE06 single point with spin, and hyperfine couplings, in VASP (167 atoms): 4,168 s on 32 vCPUs (AMD EPYC)."]}